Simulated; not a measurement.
{"formula": "Tl2ZnSnTe4", "space_group": "I-42m", "property": "Mössbauer parameters", "of": {"nucleus": "119Sn"}, "method": {"name": "r²SCAN+rVV10", "program": "dft", "known_error": "In our tests its isomer shifts missed 27 measured ones by 0.12 mm/s on average, and its splittings were typically a quarter off, and too large for tin(II)."}, "notes": ["The parameters are for atoms at rest. Velocities are for the γ ray of 23.87 keV. The splitting has the sign of eQVzz, for the excited level's tabulated quadrupole moment Q of −132 mb (Stone, IAEA, INDC(NDS)-0833, 2021).", "The isomer shift is against CaSnO₃ or SnO₂, from the density at the nucleus by a straight line that is fitted to the measured shifts of 27 sites. How well it ranks similar crystals hasn't been tested.", "Spin–orbit coupling is left out, which can move the gradients at and beside Tl, Sn and Te. In our tests it moved some heavy elements' by next to nothing, and Bi's in Bi₂Se₃ by over half.", "The remaining notes are on the crystal's structure and ground state.", "Without spin–orbit coupling, a narrow gap in r²SCAN+rVV10 of a compound of Sb, Te, Hg or Tl can be too wide as well as too narrow."], "values": {"sites": {"Sn": {"isomer_shift_mm_per_s": 1.91, "quadrupole_splitting_mm_per_s": 0.03, "Vzz_1e21_V_per_m2": -0.31, "asymmetry": 0, "Vzz_axis": "along c"}}}, "structure": {"cell": {"a": 8.506, "c": 6.977}, "sites": [["Tl", "4c", 0, 0.5, 0], ["Zn", "2a", 0, 0, 0], ["Sn", "2b", 0, 0, 0.5], ["Te", "8i", 0.1751, 0.1751, 0.2411]], "relaxed_in": "r²SCAN+rVV10", "starting_structure": "a calculated one, made by putting other elements into a structure from the Materials Project or the Crystallography Open Database and relaxing it with the learned potential PET-OMat"}, "ground_state": {"method": "r²SCAN+rVV10", "program": "dft", "energy_above_hull_meV_per_atom": 0, "magnetic_order": "none"}, "notes_on_the_results": {"notes": ["By Löwdin's projections, Sn's valence shell holds 1.39 s and 2.26 p electrons, of which the p orbital along the axis of Vzz holds 0.76 electrons, and the two across it 0.75 each on average. These counts move charge from anions to cations, so they compare only between sites with like neighbours, and to about 0.03 electron. In our tests an imbalance of under 0.2 electron followed the gradient poorly. In a few test crystals an s electron was worth about +3.6 mm/s of shift, and a p electron −0.4."]}, "run_times": {"this_property": ["r²SCAN+rVV10 single point with electric field gradients (8 atoms, 144 k-points): 26 s on 4 vCPUs (Intel Xeon).", "r²SCAN+rVV10 single point (8 atoms, 144 k-points): 30 s on 4 vCPUs (Intel Xeon).", "Together these used 3.7 vCPU-minutes."]}}